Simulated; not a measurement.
{"formula": "Ag3SbS3", "space_group": "R3c", "property": "band gap under pressure", "method": {"name": "r²SCAN+rVV10, from cells of slightly less and more volume with the shape and atoms relaxed, at 0 K", "program": "dft", "known_error": "In our tests of r²SCAN on nine mostly stiff crystals without moments, the gap's dE/d ln V was on average 1.0 eV from the measured one and its dE/dP 7 meV per GPa, though a soft crystal's error per GPa can be many times that."}, "notes": ["The slopes leave out spin–orbit coupling, which can change them.", "The remaining notes are on the crystal's structure and ground state.", "A real form can lie above another if it is made at high pressure or temperature. DFT can also misrank two forms, as r²SCAN puts rutile above anatase, and hcp Co above bcc.", "r²SCAN+rVV10 puts Cu's and Ag's filled d levels too high, so such a compound's gap is typically 0.6 to 1.1 eV too narrow, and can close."], "caution": "The crystal's structure or ground state is in some doubt; see the notes after the results.", "structure": {"cell": {"a": 10.848, "c": 9.029}, "sites": [["Ag", "18b", 0.0858, 0.3784, 0], ["Sb", "6a", 0, 0, 0.5259], ["S", "18b", 0.1004, 0.2253, 0.6674]], "relaxed_in": "r²SCAN+rVV10", "starting_structure": "a calculated one from the Materials Project"}, "values": {"gap_slope_with_pressure_meV_per_GPa": -110, "gap_slope_with_log_volume_eV": 3.92, "least_direct_gap_slope_with_log_volume_eV": 4.0, "hydrostatic_bulk_modulus_GPa": 35.6}, "ground_state": {"method": "r²SCAN+rVV10", "program": "dft", "energy_above_hull_meV_per_atom": 15, "band_gap_eV": 0.93, "band_gap_with_spin_orbit_eV": 0.91, "magnetic_order": "none"}, "notes_on_the_results": {"notes": ["With 2% less and more volume (steps of 0.02 in ln V), and the shape and atoms relaxed, the pressure changes by +0.76 and −0.67 GPa, which is a bulk modulus of 35.6 GPa. Each 1% of volume changes a by 0.20% and c by 0.60%.", "The r²SCAN+rVV10 gap changes by −78 meV when squeezed and by +79 meV when stretched, so dE/d ln V is 3.92 eV and dE/dP is −110.1 meV per GPa.", "The least direct gap changes by −78 meV when squeezed and by +82 meV when stretched, so its dE/d ln V is 4.00 eV and its dE/dP is −112.5 meV per GPa.", "The remaining notes are on the crystal's structure and ground state.", "The crystal's relaxation moved far from the starting structure.", "The crystal lies 15 meV per atom above another structure of this formula, a measured one (COD 9009268) in space group P2_1/c."]}, "run_times": {"this_property": ["r²SCAN+rVV10 relaxation in a fixed cell, 5 runs (14 atoms, 144 k-points): from 13 s (1 step) to 30 s (5 steps) on 16 vCPUs (AMD EPYC), summing to 1.9 min.", "r²SCAN+rVV10 single point with band energies, 2 runs (14 atoms, 100 k-points, bands at 23 k-points): 9 to 12 s each on 16 vCPUs (AMD EPYC).", "r²SCAN+rVV10 single point with band energies (14 atoms, 54 k-points, bands at 23 k-points): 28 s on 4 vCPUs (AMD EPYC).", "Together these used 37 vCPU-minutes."]}}